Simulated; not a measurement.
{"material": "Nb(110) on NaCl(110) (rock salt structure)", "family": "metal films on oxides and halides", "design": {"metal": "Nb(110)", "substrate": "NaCl(110)"}, "interface": "Nb(110) on NaCl(110) (rock salt structure)", "metal_structure": "bcc", "model": "A clean film on a clean face, at 0 K. It is strained to a common cell with at least six of its atoms to a layer, and never to a smaller one or a multiple of that, even where the two lattices match, so it usually meets the face at many different sites. The work of adhesion is the work to part them, or twice the metal's surface energy if that is less. The contact angle follows from it by the Young–Dupré equation.", "method": "r²SCAN+rVV10 with PAW at 450 eV, in the DFT code. The learned potential PET-MAD searched for the face's reconstruction and the film's placing, and DFT relaxed the lowest that it found, with the ceramic's lower half held and the film's outer layers rigid. There is no dipole correction. Each material's crystal and surface energy, and an insulator's band edges, were calculated once beforehand, and aren't among this design's timed runs.", "check_against_measurements": {"summary": "The work of adhesion was compared with published wetting, mostly read at second hand (Harding 1970, Ogino 1973, Li 1992, Gladkikh 2015, and others). Nearly all is of liquid drops, whose works were divided by 0.78, the median ratio of the liquids' measured tensions to the calculated surface energies. On 46 pairs, changes were 0.73 J/m² off, against 0.84 for predicting none, but changes of substrate alone were no better than predicting none, and Fe, Co and Ni on silica came out about 1 J/m² too low. So the least change is supported only for a change of metal. A single contact angle, fitted to all pairs, does better, at 0.60. Pairs that reacted in the laboratory were left out, though some are allowed here, such as Ti on MgO. The angle was not scored, and the height and the barrier are unchecked. Three pairs that were found later, on Y₂O₃ and BaTiO₃, were missed by 0.4 to 0.6 J/m², and leave those figures nearly as they are. Only 16 of the listed crystals were compared, so the rest are unchecked, as are films of Sb, Bi and compounds.", "properties": {"work of adhesion": {"bar": "missed, with an error in a change of 0.73 J/m² where at most 0.45 was allowed, and 73% of signs right where 80% were needed", "least_change_taken_as_resolved": "0.8 J/m²"}}, "failed": {"a work of adhesion's change between two substrates": "an error in a change of 0.68 J/m², against a bar of 0.45 and 0.60 for predicting no change"}}, "caution": "Some of these results are doubtful; see the notes after them.", "work_of_adhesion_J_per_m2": 0.71, "work_to_part_J_per_m2": 0.71, "work_to_part_before_sides_relax_J_per_m2": 0.92, "work_to_part_by_PET_MAD_J_per_m2": 0.38, "given_back_as_sides_relax_J_per_m2": {"film": 0.1, "ceramic": 0.11}, "contact_angle_degrees": 135, "metal_surface_energy_J_per_m2": 2.48, "ceramic_surface_energy_mean_of_both_faces_J_per_m2": 0.47, "first_layer_above_highest_ceramic_atom_angstrom": 2.11, "first_layer_to_nearest_ceramic_atom": {"Nb–Na": {"least_angstrom": 3.11, "mean_angstrom": 3.46, "film_atoms": 17, "film_atoms_near_the_least": 10, "near_means_within_angstrom": 0.35}, "Nb–Cl": {"least_angstrom": 2.71, "mean_angstrom": 3.22, "film_atoms": 17, "film_atoms_near_the_least": 11, "near_means_within_angstrom": 0.35}}, "in_the_top_angstrom_of_a_cell_of_the_bare_face": "1 Cl and 1 Na", "area_angstrom2": 131.5, "film_principal_strains": [0.0036, 0.0036], "angle_as_laid_between_film_shortest_in_plane_bond_and_face_shortest_repeat_degrees": 27.2, "k_mesh": [3, 3, 1], "electron_barrier_with_HSE06_edges_eV": 1.42, "ceramic_HSE06_gap_on_its_mesh_eV": 6.65, "barrier_range_over_the_middle_atoms_eV": 0.73, "barrier_definition": "The bulk's HSE06 conduction edge, lined up on the electrostatic potential at the slab's middle atoms, less the slab's r²SCAN+rVV10 Fermi level. The range is the span of those atoms' line-ups. That span is between single sites of a thin, relaxed slab, and isn't the mean's error. In 173 test designs the innermost atoms alone moved the mean by at most about 0.25 eV.", "bulk_HSE06_and_r2SCAN_edges_seconds_on_16_CPUs": 3, "structure_relaxed_by_PET_MAD": {"cell_angstrom": [[-11.81, 0.0, 0.0], [-3.937, -11.134, 0.0], [0.0, 0.0, 28.745]], "elements": ["Na", "Na", "Na", "Na", "Na", "Na", "Cl", "Cl", "Cl", "Cl", "Cl", "Cl", "Na", "Na", "Na", "Na", "Na", "Na", "Cl", "Cl", "Cl", "Cl", "Cl", "Cl", "Na", "Na", "Na", "Na", "Na", "Na", "Cl", "Cl", "Cl", "Cl", "Cl", "Cl", "Na", "Na", "Na", "Na", "Na", "Na", "Cl", "Cl", "Cl", "Cl", "Cl", "Cl", "Na", "Na", "Na", "Na", "Na", "Na", "Cl", "Cl", "Cl", "Cl", "Cl", "Cl", "Nb", "Nb", "Nb", "Nb", "Nb", "Nb", "Nb", "Nb", "Nb", "Nb", "Nb", "Nb", "Nb", "Nb", "Nb", "Nb", "Nb", "Nb", "Nb", "Nb", "Nb", "Nb", "Nb", "Nb", "Nb", "Nb", "Nb", "Nb", "Nb", "Nb", "Nb", "Nb", "Nb", "Nb", "Nb", "Nb", "Nb", "Nb", "Nb", "Nb", "Nb", "Nb", "Nb", "Nb", "Nb", "Nb", "Nb", "Nb", "Nb", "Nb", "Nb", "Nb", "Nb", "Nb", "Nb", "Nb", "Nb", "Nb", "Nb", "Nb", "Nb", "Nb", "Nb", "Nb", "Nb", "Nb", "Nb", "Nb"], "positions_angstrom": [[-9.847, -2.779, 5.679], [-5.91, -2.779, 5.679], [-9.847, -8.346, 5.679], [-1.974, -2.779, 5.679], [-5.91, -8.346, 5.679], [-13.784, -8.346, 5.679], [-9.835, -5.568, 5.5], [-5.898, -5.568, 5.5], [-5.898, -0.0, 5.5], [-13.771, -5.568, 5.5], [-1.961, -0.0, 5.5], [-9.835, -0.0, 5.5], [-11.8, -5.565, 7.423], [-7.864, -5.565, 7.423], [-11.8, -11.132, 7.423], [-3.927, -5.565, 7.423], [-7.864, -11.132, 7.423], [-15.737, -11.132, 7.423], [-11.81, -2.783, 7.505], [-7.873, -2.783, 7.505], [-11.81, -8.351, 7.505], [-3.937, -2.783, 7.505], [-7.873, -8.351, 7.505], [-3.937, -8.351, 7.505], [-9.842, -2.784, 9.481], [-5.905, -2.784, 9.481], [-9.842, -8.351, 9.481], [-1.968, -2.784, 9.481], [-5.905, -8.351, 9.481], [-13.778, -8.351, 9.481], [-9.842, -5.567, 9.481], [-5.905, -5.567, 9.481], [-5.905, 0.0, 9.481], [-1.968, -5.567, 9.481], [-1.968, 0.0, 9.481], [-9.842, 0.0, 9.481], [-11.873, -5.557, 11.38], [-7.893, -5.557, 11.329], [-11.777, -11.118, 11.408], [-3.88, -5.559, 11.394], [-7.9, -11.131, 11.41], [-3.935, -11.124, 11.413], [-11.798, -2.823, 11.474], [-7.836, -2.846, 11.504], [-11.791, -8.29, 11.479], [-3.952, -2.83, 11.485], [-7.904, -8.268, 11.508], [-3.938, -8.292, 11.48], [-9.837, -2.556, 13.313], [-5.859, -2.721, 13.411], [-9.888, -8.382, 13.406], [-1.957, -2.721, 13.364], [-5.905, -8.541, 13.32], [-13.776, -8.373, 13.369], [-9.764, -5.337, 14.125], [-5.734, -5.758, 14.187], [-5.888, 0.025, 13.654], [-1.922, -5.523, 13.624], [-2.042, -0.028, 13.329], [-9.756, 0.07, 13.328], [-28.621, -19.301, 16.462], [-23.964, -19.935, 16.422], [-26.158, -17.996, 16.249], [-28.326, -15.995, 16.092], [-21.5, -18.6, 16.282], [-23.613, -16.654, 16.117], [-25.741, -14.745, 16.269], [-27.757, -12.77, 16.36], [-18.953, -17.301, 16.094], [-21.084, -15.297, 16.274], [-23.274, -13.38, 16.421], [-25.291, -11.404, 16.015], [-18.623, -14.006, 16.47], [-20.646, -12.056, 16.138], [-26.611, -21.248, 16.155], [-21.951, -21.914, 16.025], [-19.479, -20.563, 16.371], [-28.934, -20.922, 18.542], [-24.305, -21.578, 18.508], [-26.376, -19.61, 18.575], [-28.47, -17.618, 18.513], [-21.751, -20.27, 18.566], [-23.834, -18.27, 18.524], [-25.944, -16.329, 18.498], [-28.023, -14.369, 18.544], [-19.22, -18.924, 18.54], [-21.302, -16.969, 18.506], [-23.41, -15.024, 18.529], [-25.49, -13.031, 18.557], [-18.776, -15.681, 18.52], [-20.868, -13.676, 18.583], [-22.943, -11.714, 18.506], [-18.31, -12.372, 18.54], [-15.748, -11.085, 18.525], [-28.717, -19.262, 20.914], [-24.086, -19.917, 20.914], [-26.17, -17.952, 20.914], [-28.254, -15.988, 20.914], [-21.538, -18.607, 20.914], [-23.622, -16.642, 20.914], [-25.706, -14.678, 20.914], [-27.791, -12.713, 20.914], [-18.991, -17.298, 20.914], [-21.075, -15.333, 20.914], [-23.159, -13.368, 20.914], [-25.243, -11.403, 20.914], [-18.528, -14.023, 20.914], [-20.612, -12.058, 20.914], [-26.633, -21.227, 20.914], [-22.002, -21.882, 20.914], [-19.454, -20.572, 20.914], [-28.948, -20.9, 23.245], [-24.317, -21.555, 23.245], [-26.401, -19.59, 23.245], [-28.485, -17.625, 23.245], [-21.77, -20.245, 23.245], [-23.854, -18.28, 23.245], [-25.938, -16.315, 23.245], [-28.022, -14.35, 23.245], [-19.223, -18.935, 23.245], [-21.307, -16.97, 23.245], [-23.391, -15.005, 23.245], [-25.475, -13.04, 23.245], [-18.76, -15.66, 23.245], [-20.844, -13.695, 23.245], [-22.928, -11.73, 23.245], [-18.296, -12.385, 23.245], [-15.749, -11.075, 23.245]]}, "structure_relaxed_by_DFT": {"cell_angstrom": [[-11.81, 0.0, 0.0], [-3.937, -11.134, 0.0], [0.0, 0.0, 28.745]], "elements": ["Na", "Na", "Na", "Na", "Na", "Na", "Cl", "Cl", "Cl", "Cl", "Cl", "Cl", "Na", "Na", "Na", "Na", "Na", "Na", "Cl", "Cl", "Cl", "Cl", "Cl", "Cl", "Na", "Na", "Na", "Na", "Na", "Na", "Cl", "Cl", "Cl", "Cl", "Cl", "Cl", "Na", "Na", "Na", "Na", "Na", "Na", "Cl", "Cl", "Cl", "Cl", "Cl", "Cl", "Na", "Na", "Na", "Na", "Na", "Na", "Cl", "Cl", "Cl", "Cl", "Cl", "Cl", "Nb", "Nb", "Nb", "Nb", "Nb", "Nb", "Nb", "Nb", "Nb", "Nb", "Nb", "Nb", "Nb", "Nb", "Nb", "Nb", "Nb", "Nb", "Nb", "Nb", "Nb", "Nb", "Nb", "Nb", "Nb", "Nb", "Nb", "Nb", "Nb", "Nb", "Nb", "Nb", "Nb", "Nb", "Nb", "Nb", "Nb", "Nb", "Nb", "Nb", "Nb", "Nb", "Nb", "Nb", "Nb", "Nb", "Nb", "Nb", "Nb", "Nb", "Nb", "Nb", "Nb", "Nb", "Nb", "Nb", "Nb", "Nb", "Nb", "Nb", "Nb", "Nb", "Nb", "Nb", "Nb", "Nb", "Nb", "Nb"], "positions_angstrom": [[-9.847, -2.779, 5.679], [-5.91, -2.779, 5.679], [-9.847, -8.346, 5.679], [-1.974, -2.779, 5.679], [-5.91, -8.346, 5.679], [-13.784, -8.346, 5.679], [-9.835, -5.568, 5.5], [-5.898, -5.568, 5.5], [-5.898, -0.0, 5.5], [-13.771, -5.568, 5.5], [-1.961, -0.0, 5.5], [-9.835, -0.0, 5.5], [-11.8, -5.565, 7.423], [-7.864, -5.565, 7.423], [-11.8, -11.132, 7.423], [-3.927, -5.565, 7.423], [-7.864, -11.132, 7.423], [-15.737, -11.132, 7.423], [-11.81, -2.783, 7.505], [-7.873, -2.783, 7.505], [-11.81, -8.351, 7.505], [-3.937, -2.783, 7.505], [-7.873, -8.351, 7.505], [-3.937, -8.351, 7.505], [-9.842, -2.784, 9.481], [-5.905, -2.784, 9.481], [-9.842, -8.351, 9.481], [-1.968, -2.784, 9.481], [-5.905, -8.351, 9.481], [-13.778, -8.351, 9.481], [-9.842, -5.567, 9.481], [-5.905, -5.567, 9.481], [-5.905, 0.0, 9.481], [-1.968, -5.567, 9.481], [-1.968, 0.0, 9.481], [-9.842, 0.0, 9.481], [-11.867, -5.552, 11.48], [-7.881, -5.555, 11.45], [-11.771, -11.112, 11.488], [-3.875, -5.56, 11.481], [-7.908, -11.136, 11.488], [-3.936, -11.122, 11.456], [-11.801, -2.815, 11.425], [-7.858, -2.835, 11.458], [-11.78, -8.296, 11.442], [-3.969, -2.818, 11.442], [-7.886, -8.276, 11.457], [-3.946, -8.296, 11.427], [-9.851, -2.575, 13.323], [-5.902, -2.714, 13.387], [-9.844, -8.384, 13.382], [-1.968, -2.751, 13.384], [-5.897, -8.512, 13.327], [-13.781, -8.339, 13.389], [-9.775, -5.357, 14.082], [-5.916, -5.721, 14.124], [-5.91, 0.016, 13.564], [-1.958, -5.538, 13.522], [-1.992, -0.023, 13.342], [-9.816, 0.069, 13.338], [-28.593, -19.311, 16.416], [-23.966, -19.92, 16.373], [-26.155, -18.034, 16.221], [-28.331, -16.012, 16.128], [-21.467, -18.622, 16.27], [-23.625, -16.658, 16.097], [-25.776, -14.705, 16.265], [-27.794, -12.782, 16.311], [-18.923, -17.29, 16.13], [-21.079, -15.272, 16.24], [-23.286, -13.391, 16.371], [-25.284, -11.417, 16.047], [-18.642, -13.996, 16.417], [-20.633, -12.061, 16.165], [-26.606, -21.248, 16.169], [-21.965, -21.897, 16.05], [-19.453, -20.549, 16.322], [-28.925, -20.948, 18.48], [-24.3, -21.579, 18.478], [-26.358, -19.636, 18.532], [-28.467, -17.62, 18.468], [-21.729, -20.281, 18.524], [-23.829, -18.268, 18.469], [-25.954, -16.339, 18.449], [-28.032, -14.372, 18.492], [-19.212, -18.936, 18.491], [-21.29, -16.969, 18.453], [-23.416, -15.037, 18.468], [-25.513, -13.028, 18.519], [-18.774, -15.688, 18.469], [-20.884, -13.669, 18.533], [-22.943, -11.728, 18.478], [-18.316, -12.357, 18.482], [-15.748, -11.089, 18.487], [-28.716, -19.271, 20.808], [-24.084, -19.926, 20.808], [-26.168, -17.961, 20.808], [-28.253, -15.996, 20.808], [-21.537, -18.616, 20.808], [-23.621, -16.651, 20.808], [-25.705, -14.687, 20.808], [-27.79, -12.722, 20.808], [-18.99, -17.306, 20.808], [-21.074, -15.342, 20.808], [-23.158, -13.377, 20.808], [-25.242, -11.412, 20.808], [-18.527, -14.032, 20.808], [-20.611, -12.067, 20.808], [-26.632, -21.236, 20.808], [-22.0, -21.891, 20.808], [-19.453, -20.581, 20.808], [-28.947, -20.909, 23.138], [-24.316, -21.564, 23.138], [-26.4, -19.599, 23.138], [-28.484, -17.634, 23.138], [-21.769, -20.254, 23.138], [-23.853, -18.289, 23.138], [-25.937, -16.324, 23.138], [-28.021, -14.359, 23.138], [-19.222, -18.944, 23.138], [-21.306, -16.979, 23.138], [-23.39, -15.014, 23.138], [-25.474, -13.049, 23.138], [-18.758, -15.669, 23.138], [-20.842, -13.704, 23.138], [-22.927, -11.739, 23.138], [-18.295, -12.394, 23.138], [-15.748, -11.084, 23.138]]}, "notes_on_the_results": {"warnings": ["The ceramic's top, from which the height is taken, is at its highest Cl, and 0.67 Å above the bare face's. Of the atoms in its outer 1 Å, 3 of 6 Cl have risen by 0.11 to 0.67 Å, 4 of 6 Na have risen by 0.11 Å and 2 of 6 Cl have sunk by 0.11 Å. The rest have kept their heights within 0.1 Å."]}, "run_times": ["search of a film's placings with PET-MAD (128 atoms): 55 s on 16 vCPUs (AMD EPYC).", "r²SCAN+rVV10 relaxation of a slab, 5 runs (60 to 128 atoms): 50 to 596 s each on 16 vCPUs (AMD EPYC, Intel Xeon).", "r²SCAN+rVV10 levels of a slab (128 atoms): 96 s on 16 vCPUs (AMD EPYC)."]}